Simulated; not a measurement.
{"formula": "CsTl3In2I6", "space_group": "C2/m", "property": "Bader charges", "method": {"name": "r²SCAN+rVV10, with Bader's analysis of the density", "program": "our DFT code", "known_error": "In our tests on over 100 crystals, our DFT code's and VASP's mean charges of an element differed by 0.01 e in the median, and by about 0.3 e at most, in perchlorates, where our DFT code's match a calculation with all the electrons."}, "notes": ["A Bader charge is not an oxidation state: in a salt it's usually smaller, and in an alloy it also counts how the atoms share the space.", "Our own script averages the atoms' charges, and gives any maximum of the density on a bond between two like atoms of a non-metal or metalloid to those atoms.", "The values leave out spin–orbit coupling.", "The remaining notes are on the crystal's structure and ground state.", "Without spin–orbit coupling, the gap in r²SCAN+rVV10 of a halide of Tl or Pb is typically about 10% too narrow.", "With spin–orbit coupling a gap in r²SCAN+rVV10 is usually too narrow, so it needn't be nearer the real one than the gap without."], "values": {"mean_charges_e": {"Cs": 0.79, "Tl": 0.59, "In": 0.64, "I": -0.64}, "mean_basin_volumes_Å3": {"Cs": 39.2, "Tl": 34.5, "In": 33.6, "I": 52.4}}, "structure": {"cell": {"a": 21.647, "b": 4.973, "c": 10.015, "beta": 102.5}, "sites": [["Cs", "2a", 0, 0, 0], ["Tl", "2c", 0, 0, 0.5], ["Tl", "4i", 0.337, 0, 0.1664], ["In", "4i", 0.3295, 0, 0.6592], ["I", "4i", 0.167, 0, 0.5872], ["I", "4i", 0.176, 0, 0.095], ["I", "4i", 0.4943, 0, 0.7288]], "relaxed_in": "r²SCAN+rVV10", "starting_structure": "a calculated one from the Alexandria database"}, "ground_state": {"method": "r²SCAN+rVV10", "program": "our DFT code", "energy_above_hull_meV_per_atom": 52, "magnetic_order": "none"}, "run_times": {"this_property": ["Our DFT code, r²SCAN+rVV10 single point with Bader charges (12 atoms, 80 k-points): 22 s on 16 vCPUs (Intel Xeon)."]}}